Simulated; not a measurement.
{"formula": "CrNiGe", "space_group": "P-62m", "property": "orbital make-up of the electronic states", "method": {"name": "r²SCAN, with Löwdin's projections of the states", "program": "our DFT code", "known_error": "In our tests on 61 crystals, our DFT code and VASP agreed within 0.05 eV on a centre and 1 point on a share nine times in ten, but another choice of orbitals often changes a share by 10 to 60% of itself, and typically moves a centre by 0.1 eV, or by 0.3 for an early metal's d and 0.7 for a metal's p."}, "notes": ["Our DFT code projects the states on free atoms' orbitals, made orthogonal by Löwdin's method, and our own script averages over energy, so counts and shares are approximate.", "A shell's centre is the mean energy of the middle 80% of its filled states, over all its element's atoms, and its marks are the means around their 10% and 90% points. Its count includes its share of the bonds, so a formally empty shell has one too.", "Energies are from the Fermi level, and states are counted down to −12 eV, or −17 for Cr 3d, Ge 4s and Ge 4p. A shell may have gaps between its marks, so its centre is a mean and needn't be a level. Weight in a distant band can pull a mark far out, and the centre too.", "Densities of states are of both spins, and are converged to about 5%, except beside narrow peaks and in dips. Those at the Fermi level are averaged over about 0.1 eV, so beside a steep edge they take in its tail.", "The rest of the states lies in shells that aren't named, such as most elements' outer s, or in no orbital, as between the atoms. Most metals' empty p shells aren't projected on, so their neighbours' counts and shares take in part of that weight.", "The remaining notes are on the crystal's structure and ground state.", "r²SCAN can give a metal moments that are too large, or that the real one lacks, and can choose the wrong order.", "r²SCAN's large moments on Cr made several metals' volumes over 5% too large in our tests."], "caution": "The crystal's structure or ground state is in some doubt; see the notes after the results.", "values": {"filled_shells": {"Cr 3d": {"electrons_per_atom": 5.0, "centre_eV": -2.04, "lower_mark_eV": -4.6, "upper_mark_eV": -0.6}, "Ni 3d": {"electrons_per_atom": 8.9, "centre_eV": -2.24, "lower_mark_eV": -3.9, "upper_mark_eV": -1.0}, "Ge 4s": {"electrons_per_atom": 1.4, "centre_eV": -9.68, "lower_mark_eV": -11.1, "upper_mark_eV": -5.3}, "Ge 4p": {"electrons_per_atom": 3.2, "centre_eV": -3.94, "lower_mark_eV": -6.1, "upper_mark_eV": -1.2}}, "states_at_the_fermi_level_per_eV_per_atom": 0.36, "mean_states_per_eV_per_atom_in_ranges_from_the_fermi_level": {"−1.5 to 0 eV": 0.98, "−0.3 to 0 eV": 0.45, "0 to 0.3 eV": 0.42, "0 to 1.5 eV": 0.45}, "shares_at_the_fermi_level_percent": {"Cr 3d": 43, "Ni 3d": 29, "Ge 4p": 19, "Ge 4s": 3, "the rest": 5}, "states_at_the_fermi_level_per_eV_per_atom_of_its_element": {"Cr 3d": 0.47, "Ni 3d": 0.31, "Ge 4s": 0.03, "Ge 4p": 0.21}}, "structure": {"cell": {"a": 6.103, "c": 3.724}, "sites": [["Cr", "3f", 0.423, 0, 0], ["Ni", "3g", 0.7554, 0, 0.5], ["Ge", "1a", 0, 0, 0], ["Ge", "2d", "1/3", "2/3", 0.5]], "relaxed_in": "r²SCAN", "starting_structure": "a calculated one from the Open Quantum Materials Database"}, "ground_state": {"method": "r²SCAN", "program": "our DFT code", "energy_above_hull_meV_per_atom": 0, "magnetic_order": "antiferromagnetic"}, "notes_on_the_results": {"notes": ["Within 1.5 eV of the Fermi level the density of states, per eV and atom and averaged over about 0.1 eV, is highest (1.73) at the lower end of that range. Within 1.5 eV of the Fermi level it is lowest (0.32) at +1.45 eV.", "The remaining notes are on the crystal's structure and ground state.", "A non-collinear magnetic order, of which none was calculated, is likely to be lower.", "In its magnetic order, a distortion strains the crystal by up to 0.7% and shifts atoms by up to 0.06 Å, which is averaged out in the structure that is given."]}, "run_times": {"this_property": ["Our DFT code, r²SCAN single point with density of states (18 atoms, 240 k-points, 1,386-point k-mesh for the density of states, spin-polarised): 8.4 min on 16 vCPUs (Intel Xeon)."]}}